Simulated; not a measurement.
{"title": "Diffusion of Sn through ordered TiTaN₂, by N vacancies", "series": ["Guests in ordered TiTaN₂, on the N site", "Sn in conducting nitrides, on a non-metal's site"], "method": "Plane-wave PAW DFT in our DFT code, in a neutral periodic cell of the ideal crystal, of fixed size, at 0 K, with no zero-point energy or spin–orbit coupling. The learned potential PET-OMat-S 1.0 proposed starting structures, and gives none of the values. r²SCAN relaxed them with quicker settings: a 2×2×2 k-mesh, a smearing of 0.2 eV, coarser grids, larger cores for a host's late metals, and plane waves that fade out around 390 eV. r²SCAN's energies are single points at those structures, on a 6×6×6 mesh (interpolated from a coarser one) with that cutoff at 510 eV and a search for lower electronic and magnetic states, and are extrapolated from a smearing of 0.1 eV to none. PBEsol, RPBE and optB86b-vdW gave single points on the coarse mesh, with spin only where r²SCAN has moments and with those structures stretched to each one's own lattice, and take r²SCAN's correction for the mesh. Tantalum has 13 valence electrons.", "search": "The potential found 24 forms and tried 127 paths between them. r²SCAN then made 23 relaxations, screened the saddles that could matter by single points, and made 19 climbing-image elastic bands, from bent starts. No saddle's vibrations were calculated. The search allows one vacancy, within 5.5 Å of the guest, and at most one host atom on a wrong site, so it leaves out clusters of vacancies. This is diffusion through the perfect lattice, while in a real film grain boundaries are often much faster.", "definitions": "The migration barrier is the highest saddle of the lowest path found on which the guest can travel without end, over the defect's lowest form. The pair has to travel as a whole, so the vacancy must also get round the guest, or leave it and come back. A binding energy is positive where the two attract. The activation energies are the highest saddle over the lone guest on its site, with and without the cost of making the vacancy, and hold at low temperature while few guests are paired. But where a vacancy costs less than the binding energy, most guests on these sites are paired in equilibrium, so the one with equilibrium vacancies counts from the pair, and equals the migration barrier. Clusters aren't allowed for. A guest that prefers another sort of site has to pay that difference too. A removed host atom joins its own pure element (hexagonal close-packed Ti; body-centred cubic Ta; N₂ gas), so energies for different sites aren't for one equilibrium. A relaxation volume is by how much the defect would swell the crystal at a fixed shape (which the bulk modulus also assumes), and directions are on the conventional cell's three axes.", "known_errors": "Against measurements, the main method's activation energies with equilibrium vacancies, taken at a pure element's chemical potential or midway between the two and not at these records' narrower limits, were 51% off on average (2.25 eV, and at worst 101% too high, for Mo in MoSi₂) for 10 cases in TiC, ZrC, NbC, NiAl, MoSi₂, TiSi₂, CoSi₂ and TiN, and 9 were too high. That misses our mark for the values. The other functionals erred alike. The cell's size and the search's limits explain a part. The rest, which wasn't tested, is probably that real samples are off stoichiometry, and diffuse by clusters of defects or along boundaries. So diffusion in a real film may be many decades faster. The barrier wasn't checked apart from the other terms. In tests, a final mesh 1.6 times as dense moved 9 barriers by 0.01 eV on average (0.4% of their size, and 0.03 eV at most), and 21 vacancies' formation energies by 0.03 eV on average (1.4% of their size, and 0.13 eV at most). Cells of twice the size moved 14 barriers by 0.09 eV on average (3.0% of their size, and 0.39 eV at most), and 12 vacancies' formation energies by 0.07 eV on average (2.3% of their size, and 0.29 eV at most). VASP in our DFT code's place moved 7 barriers by 0.01 eV on average (0.3% of their size, and 0.02 eV at most), and 4 vacancies' formation energies by 0.01 eV on average (0.3% of their size, and 0.02 eV at most). The search can miss a lower path or form. Of 53 routes that a test searched again, twice as hard and with other potentials, 4 ended with a saddle or a resting form over 0.1 eV lower, and 2 with one that much higher, by up to 23% of the barrier. Binding energies are less sure in proportion. The denser mesh moved 7 of them by 0.03 eV on average (9% of their size, and 0.06 eV at most), and the larger cells moved 10 by 0.04 eV (10%, and 0.14 eV at most).", "host": {"name": "ordered TiTaN₂", "structure": "rock salt with its two metals in the γ-LiFeO₂ order, as a model of the random alloy", "space_group": "I4_1/amd (141)", "r²SCAN lattice constants, Å": [4.319, 4.319, 8.647], "r²SCAN bulk modulus, GPa": 322, "supercell": "128 sites, at least 12.22 Å from their images", "formation energy, eV per atom": {"r²SCAN": -1.5, "PBEsol": -1.53, "RPBE": -1.12, "optB86b-vdW": -1.53}, "r²SCAN mean Bader charges, e": {"Ti": 1.74, "Ta": 2.06, "N": -1.9}}, "values": {"migration barrier, eV": {"r²SCAN": 2.4, "PBEsol": 2.47, "RPBE": 2.2, "optB86b-vdW": 2.47}, "vacancy's formation energy, eV": {"against pure N": {"r²SCAN": 1.84, "PBEsol": 2.62, "RPBE": 1.51, "optB86b-vdW": 2.46}}, "activation energy with equilibrium vacancies, eV": {"against pure N": {"r²SCAN": 3.76, "PBEsol": 3.95, "RPBE": 2.98, "optB86b-vdW": 3.97}}, "binding energy of the lowest pair, eV": {"r²SCAN": 0.48, "PBEsol": 1.15, "RPBE": 0.73, "optB86b-vdW": 0.96}, "activation energy at a fixed concentration of vacancies, eV": {"r²SCAN": 1.92, "PBEsol": 1.33, "RPBE": 1.47, "optB86b-vdW": 1.52}, "r²SCAN binding energy of a pair 5.29 Å apart, partly with the quicker settings, eV": 0.0, "the path's highest hop that moves the guest": {"in which": "the guest moves 1.95 Å", "its top over the lowest pair, eV": {"r²SCAN": 0.77, "PBEsol": 1.29, "RPBE": 0.96, "optB86b-vdW": 1.19}}, "directions": "That barrier is for travel along [0 1 0] or any equivalent. A vacancy that goes further than 5.5 Å from the guest wasn't tried, and might open more directions at that barrier.", "migration barrier in all three dimensions (an upper bound), eV": {"r²SCAN": 2.46, "PBEsol": 2.56, "RPBE": 2.26, "optB86b-vdW": 2.55}, "agreement": "r²SCAN, PBEsol, RPBE and optB86b-vdW put the migration barrier from 2.20 to 2.47 eV, a spread of 11% of r²SCAN's value."}, "rates": {"about": "Each is log₁₀ of a rate in s⁻¹, as ν exp(−E/kT) with that functional's energy. ν is 15 THz, the frequency in a sine-shaped well of the limiting hop's r²SCAN height, length and mass. That leaves out the entropy and the number of equivalent hops, which can add two or more decades, and an error of 0.1 eV is 0.75 decades at 400 °C.", "one pair's passages over the highest saddle": {"100 °C": {"r²SCAN": -19.2, "PBEsol": -20.3, "RPBE": -16.5, "optB86b-vdW": -20.2}, "400 °C": {"r²SCAN": -4.8, "PBEsol": -5.4, "RPBE": -3.3, "optB86b-vdW": -5.4}, "800 °C": {"r²SCAN": 1.9, "PBEsol": 1.5, "RPBE": 2.8, "optB86b-vdW": 1.6}}}, "the lowest form, in r²SCAN": {"form": "The guest is on a site of N, 0.54 Å from its centre. Empty site: N (2.5 Å from the guest).", "guest's nearest atoms' distances, Å": {"Ti": [2.37, 2.4, 2.63], "Ta": [2.55, 2.55, 2.67, 3.02, 3.02], "N": [2.88, 2.88, 2.9, 2.91]}, "guest's Bader charge, e": -1.0, "guest's Bader volume, Å³": 19.2, "guest's moment, μB": 0.0, "relaxation volume, Å³": 19.3, "atoms around the guest (x y z from it, Å)": "Ti 0.00 0.69 2.27; Ti 0.00 -2.28 -0.74; Ta 2.44 0.43 -0.58; Ta -2.44 0.44 -0.59; Ti 0.00 2.59 -0.47; Ta 0.00 0.33 -2.65; N -2.21 0.41 1.80; N 2.21 0.40 1.80; N -2.20 -1.83 -0.50; N 2.20 -1.84 -0.50; Ta -1.83 -1.73 1.66; Ta 1.84 -1.73 1.66; N 0.00 2.65 1.75; N 0.00 -1.86 -2.68; N -2.16 2.54 -0.40; N 2.16 2.54 -0.40; N -2.14 0.38 -2.69; N 2.14 0.38 -2.69"}, "the highest saddle, in r²SCAN": {"on a hop in which": "an atom of N moves 1.81 Å", "guest's nearest atoms' distances, Å": {"N": [2.29, 2.88], "Ti": [2.41, 2.5, 2.61], "Ta": [2.48, 2.6, 2.75]}, "guest's Bader charge, e": -0.66, "guest's Bader volume, Å³": 18.6, "guest's moment, μB": 0.0, "relaxation volume, Å³": 23.5, "atoms around the guest (x y z from it, Å)": "N -0.26 -1.10 1.99; Ti 0.66 0.60 2.24; Ta -2.33 0.28 -0.79; Ti 0.26 -2.35 -0.81; Ta 2.53 0.09 -0.59; Ti 0.37 2.51 -0.60; Ta 0.26 0.19 -2.73; N -2.01 -1.97 -0.62; N 0.28 2.52 1.69; N 2.56 0.21 1.70; N -1.94 2.36 -0.59; N 2.42 -2.03 -0.61; Ta -1.94 -2.08 1.52; Ta 2.12 -1.97 1.57; Ta -1.92 2.15 1.60; N 2.44 2.28 -0.58; N 0.21 -1.99 -2.76; N -1.93 0.16 -2.83"}, "path": {"about": "Energies here are r²SCAN's with the quicker settings, over form A, which is the lowest with the final ones. These hops can be repeated without end, and each round advances the guest by 2.16 Å along [0 1 0] on average.", "forms": {"A": {"energy, eV": 0.0, "form": "The guest is on a site of N, 0.54 Å from its centre. Empty site: N (2.5 Å from the guest)."}, "B": {"energy, eV": 1.71, "form": "The guest lies off the sites, 0.79 Å from the nearest. Empty or shared sites: N (0.8 Å from the guest), Ti (1.5 Å from the guest), N (2.3 Å from the guest), N (2.5 Å from the guest). An atom of N (2.3 Å from the guest) lies off the sites, 1.97 Å from an atom of Ta. An atom of Ti (2.4 Å from the guest) lies off the sites, 1.93 Å from an atom of N."}, "C": {"energy, eV": 0.28, "form": "The guest is on a site of N, 0.47 Å from its centre. Empty site: N (2.6 Å from the guest)."}}, "hops": [{"from": "A", "to": "B", "in which": "an atom of N moves 1.62 Å", "top, eV": 2.1}, {"from": "B", "to": "C", "in which": "an atom of N moves 1.81 Å", "top, eV": 2.31}, {"from": "C", "to": "B", "in which": "an atom of N moves 1.81 Å", "top, eV": 2.31}, {"from": "B", "to": "A", "in which": "an atom of N moves 1.62 Å", "top, eV": 2.1}, {"from": "A", "to": "A", "in which": "the guest moves 1.95 Å", "top, eV": 0.74}]}, "run_times": ["r²SCAN relaxation of the perfect supercell, in our DFT code (128 atoms): 82 s on 16 vCPUs (AMD EPYC).", "r²SCAN single points at the full cutoff, on the fine mesh with a search for lower electronic states, and on the coarse mesh, in our DFT code, 2 runs (127 to 128 atoms): 733 to 827 s each on 32 vCPUs (AMD EPYC).", "single points in PBEsol, RPBE, optB86b-vdW, in our DFT code, 2 runs (127 to 128 atoms): 118 to 195 s each on 8 vCPUs (AMD EPYC).", "relaxations of a reference crystal or molecule in each functional, in our DFT code, 10 runs (1 to 8 atoms): 5 to 110 s each on 8 vCPUs (AMD EPYC).", "a search for forms and paths with the learned potential PET-OMat-S 1.0, which only proposes structures (127 atoms): 1,733 s on 8 vCPUs (AMD EPYC).", "a stretch of the search for the lowest path, which is many r²SCAN relaxations and elastic bands, in our DFT code (127 atoms): 654 s on one H100.", "r²SCAN single points at the full cutoff, on the fine mesh with a search for lower electronic states, and on the coarse mesh, in our DFT code, 8 runs (127 to 128 atoms): 41 to 52 s each on one H100.", "single points in PBEsol, RPBE, optB86b-vdW, in our DFT code, 2 runs (127 to 128 atoms): 11 to 41 s each on one H100.", "a search for single sites' forms with the learned potential PET-OMat-S 1.0, which only proposes structures, 2 runs (127 to 128 atoms): 103 to 426 s each on 4 vCPUs (AMD EPYC).", "r²SCAN relaxations of one site, in our DFT code, 2 runs (127 to 128 atoms): 203 to 265 s each on 8 vCPUs (AMD EPYC)."]}